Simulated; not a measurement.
{"formula": "RbPuO3Cl", "space_group": "P2_1/m", "property": "relaxed structure and formation energy", "method": {"name": "r²SCAN", "program": "dft", "known_error": "On compounds of Pa to Cm in our tests, with or without rVV10, it missed over 50 measured formation enthalpies by 0.07 to 0.08 eV per atom and 147 volumes by 2.2% on average."}, "notes": ["A learned potential took the relaxation's first steps, and DFT finished it. No distortion of lower symmetry was looked for, except any that an order of spins or orbitals brings, so the crystal may be unstable against one.", "The values with spin–orbit coupling rest on a further run, with no atom moved and the spins started along c. All the others leave it out. With Pa to Cm we haven't tested the coupling's effect on the formation energy against measurement, and it can differ much between functionals and between programs.", "The hull is built from a list of measured and predicted phases of these elements, in the same method. Most of those were relaxed by a learned potential and then loosely by DFT, which in a few left the potential's cell as it was.", "In our tests the cohesive energies of Th to Cm missed by up to 1 eV per atom.", "The density takes Pu's mass number as 244.", "A label such as O1 counts that element's sites, in the structure's order.", "The formation energy is relative to bcc Rb, distorted δ-Pu (not its usual form, antiferromagnetic in r²SCAN, unlike the real metal), Cl₂ molecules and O₂ molecules.", "Our list of phases has no other structure of this formula, so none was compared.", "A partly filled 5f shell has several states in r²SCAN, and a calculation can end in one that is up to 0.1 eV per atom above the lowest, with another gap and another ranking of the magnetic orders.", "The moments on plutonium are the spins alone, without the orbital moment, which opposes the spin and is usually as large or larger. The real moments on plutonium, and their order, may be quite different, or they may vanish.", "Plutonium has no stable isotope, so this crystal is radioactive.", "Its gap is called direct or indirect in the zone of the magnetic cell, which is twice as large as the crystal's primitive cell and folds its bands. r²SCAN puts the filled 5f levels of plutonium too high and the empty ones too low, so the real gap may be much wider than r²SCAN's, as it was by 1.5 to 2 eV in our tests of three dioxides.", "With spin–orbit coupling a gap in r²SCAN is usually too narrow, so it needn't be nearer the real one than the gap without.", "r²SCAN can choose the wrong magnetic order, or give one to a crystal that really has none."], "values": {"formation_energy_eV_per_atom": -2.532, "energy_above_hull_meV_per_atom": 5, "cohesive_energy_eV_per_atom": 4.83, "band_gap_eV": 1.32, "gap_is_direct": false, "least_direct_gap_eV": 1.36, "density_g_per_cm3": 5.46, "volume_Å3_per_atom": 20.95, "magnetic_order": "antiferromagnetic", "kind_of_order_is_decided_in_this_method": true, "net_moment_μB_per_formula_unit": 0.0, "formation_energy_with_spin_orbit_eV_per_atom": -2.591, "band_gap_with_spin_orbit_eV": 1.17, "dimensions_of_bonding": 3, "is_polar": false, "nearest_neighbours_Å": {"Pu–O": 1.77, "Rb–O": 2.84, "Cl–O": 2.94}, "neighbours": {"Rb": "5 O (2 at 2.84, 2 at 3.07 and 1 at 3.25 Å) and 3 Cl (1 at 3.35 and 2 at 3.37 Å) [1 more O at 3.65 Å]", "Pu": "5 O (2 at 1.77 to 1.79 and 3 at 2.21 to 2.24 Å, the nearest two 178° apart) and 2 Cl at 3.00 Å [distorted PuO₅Cl₂ pentagonal bipyramid]", "Cl": "1 O at 2.94 Å, 2 Pu at 3.00 Å and 3 Rb (1 at 3.35 and 2 at 3.37 Å)", "O1": "1 Pu at 1.79 Å and 3 Rb (2 at 3.07 and 1 at 3.25 Å)", "O2": "3 Pu (2 at 2.21 and 1 at 2.24 Å)", "O3": "1 Pu at 1.77 Å and 2 Rb at 2.84 Å"}, "shortest_distances_of_other_pairs_Å": {"Pu–Pu": 3.64}, "lowest_mixture_of_other_formulas": [{"formula": "PuO2", "space_group": "Fm-3m", "share_of_atoms": 0.5, "formation_energy_eV_per_atom": -3.581, "structure_is_from": "the Materials Project"}, {"formula": "RbCl", "space_group": "Fm-3m", "share_of_atoms": 0.333, "formation_energy_eV_per_atom": -2.225, "structure_is_from": "the Materials Project"}, {"formula": "O2", "space_group": "C2/m", "share_of_atoms": 0.167, "formation_energy_eV_per_atom": -0.028, "structure_is_from": "the Materials Project"}], "energy_above_that_mixture_meV_per_atom": 5}, "structure": {"cell": {"a": 7.27, "b": 4.14, "c": 8.612, "beta": 104.17}, "sites": [["Rb", "2e", 0.1456, 0.25, 0.2603], ["Pu", "2e", 0.382, 0.25, 0.8307], ["Cl", "2e", 0.77, 0.25, 0.4208], ["O", "2e", 0.1601, 0.25, 0.8864], ["O", "2e", 0.5545, 0.25, 0.0846], ["O", "2e", 0.5967, 0.25, 0.7675]], "relaxed_in": "r²SCAN", "before_relaxation": {"source": "a guess, made by putting other elements into another crystal's structure, and relaxing or resizing it with learned potentials", "space_group": "P2_1/m", "cell": {"a": 7.472, "b": 4.127, "c": 8.661, "beta": 104.6}, "sites": [["Rb", "2e", 0.1434, 0.25, 0.2665], ["Pu", "2e", 0.3864, 0.25, 0.829], ["Cl", "2e", 0.7742, 0.25, 0.4192], ["O", "2e", 0.1683, 0.25, 0.8842], ["O", "2e", 0.5535, 0.25, 0.0859], ["O", "2e", 0.5946, 0.25, 0.7608]]}}, "notes_on_the_results": {"notes": ["Through its 2 Cl and 5 O, Pu shares edges with 4 Pu. That count leaves out Rb.", "The relaxed crystal is itself among the listed phases, one built by analogy with a form of RbUO₃Cl."]}, "run_times": {"relaxation_and_ground_state": ["The learned potential PET-OMat, first guess at the structure, which DFT may not use (12 atoms): 8 s on 4 vCPUs (AMD EPYC).", "r²SCAN single point, 10 runs: from 24 s (12 atoms, 36 k-points, light settings) to 74 s (24 atoms, 18 k-points, spin-polarised, light settings) on 4 vCPUs (Intel Xeon), summing to 9.5 min.", "r²SCAN single point, 19 runs (spin-polarised): from 8 s (24 atoms, 24 k-points, light settings) to 6.5 min (24 atoms, 80 k-points) on 16 vCPUs, summing to 15 min.", "r²SCAN relaxation (12 atoms, 72 k-points, spin-polarised, 7 steps): 41 s on 16 vCPUs (AMD EPYC).", "r²SCAN relaxation (24 atoms, 80 k-points, spin-polarised, 6 steps): 14 min on 32 vCPUs (Intel Xeon).", "r²SCAN relaxation, with its SCF unconverged (24 atoms, 80 k-points, spin-polarised): 94 s on 16 vCPUs (AMD EPYC).", "r²SCAN single point with band energies, 3 runs (24 atoms, spin-polarised): from 24 s (12 k-points, bands at 13 k-points) to 9.1 min (80 k-points, bands at 107 k-points) on 16 vCPUs (Intel Xeon), summing to 15 min.", "r²SCAN+SOC single point with band energies, 2 runs (24 atoms, 12 k-points): 6.9 min (bands at 13 k-points) and 82 min (with a search for the band edges over many further k-points) on 16 vCPUs.", "Together these used 40 vCPU-hours."]}}